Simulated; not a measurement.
{"formula": "SiAsTe3", "space_group": "R-3", "property": "band gap under pressure", "method": {"name": "r²SCAN+rVV10, from cells of slightly less and more volume with the shape and atoms relaxed, at 0 K", "program": "dft", "known_error": "In our tests of r²SCAN on nine mostly stiff crystals without moments, the gap's dE/d ln V was on average 1.0 eV from the measured one and its dE/dP 7 meV per GPa, though a soft crystal's error per GPa can be many times that."}, "notes": ["Its molecules, chains or layers are only weakly bound to one another, so the modulus, and any slope per GPa, is rough.", "The slopes leave out spin–orbit coupling, which can change them.", "The remaining notes are on the crystal's structure and ground state.", "Without spin–orbit coupling, a narrow gap in r²SCAN+rVV10 of a compound of Sb, Te, Hg or Tl can be too wide as well as too narrow.", "With spin–orbit coupling a gap in r²SCAN+rVV10 is usually too narrow, so it needn't be nearer the real one than the gap without."], "structure": {"cell": {"a": 6.964, "c": 21.239}, "sites": [["Si", "6c", 0, 0, 0.0537], ["As", "6c", 0, 0, 0.3317], ["Te", "18f", 0.0026, 0.3488, 0.9128]], "relaxed_in": "r²SCAN+rVV10", "starting_structure": "a guess, made by putting other elements into another crystal's structure, and relaxing or resizing it with learned potentials"}, "values": {"gap_slope_with_pressure_meV_per_GPa": -49.6, "gap_slope_with_log_volume_eV": 1.18, "least_direct_gap_slope_with_log_volume_eV": 2.68, "hydrostatic_bulk_modulus_GPa": 23.8}, "ground_state": {"method": "r²SCAN+rVV10", "program": "dft", "energy_above_hull_meV_per_atom": 2, "band_gap_eV": 0.78, "band_gap_with_spin_orbit_eV": 0.67, "magnetic_order": "none"}, "notes_on_the_results": {"notes": ["With 2% less and more volume (steps of 0.02 in ln V), and the shape and atoms relaxed, the pressure changes by +0.52 and −0.43 GPa, which is a bulk modulus of 23.8 GPa. Each 1% of volume changes a by 0.14% and c by 0.72%.", "The r²SCAN+rVV10 gap changes by −23 meV when squeezed and by +24 meV when stretched, so dE/d ln V is 1.18 eV and dE/dP is −49.6 meV per GPa.", "The least direct gap changes by −54 meV when squeezed and by +53 meV when stretched, so its dE/d ln V is 2.68 eV and its dE/dP is −112.5 meV per GPa."]}, "run_times": {"this_property": ["r²SCAN+rVV10 relaxation in a fixed cell, 5 runs (10 atoms, 162 k-points): from 18 s (1 step) to 73 s (6 steps) on 16 vCPUs, summing to 3.5 min.", "r²SCAN+rVV10 single point with band energies, 3 runs (10 atoms, bands at 37 k-points): from 7 s to 21 s (both of those: 98 k-points) on 16 vCPUs, summing to 39 s.", "Together these used 67 vCPU-minutes."]}}